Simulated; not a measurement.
{"formula": "SiSe2", "space_group": "I4/mcm", "property": "point defect", "of": {"defect": "Se vacancy"}, "method": {"name": "r²SCAN+rVV10 supercell at one k-point, searched from several starting structures in PBEsol, corrected for its size, and set against HSE06's band edges", "program": "VASP 6.6.1, with our DFT code for the band edges and the permittivity, and pydefect 0.10.1 for the correction", "known_error": "Seven anion vacancies' levels were 0.6 eV from measured ones on average; formation energies were 0.5 eV off for Schottky and Frenkel pairs, nearly all in halides, and a like calculation of neutral oxygen vacancies was 0.8 eV off."}, "notes": ["Charges from +2 to −2 were calculated, in a supercell of 48 atoms whose images lie 11.8 Å apart. There, at one mean-value k-point, away from Γ, VASP relaxed twelve defect structures with PBEsol, and then, with r²SCAN+rVV10, the best at each charge that the defect held. A relaxation stops, often at its first step in the second functional, once it is predicted to gain under 4 meV more in the first or 8 meV in the second, and that gain is counted. One that runs out of steps may have up to 50 meV left. The size correction (after Kumagai and Oba) uses a static permittivity of 4.2 to 9.0 by axis.", "The remaining notes are on the crystal's structure and ground state.", "The gap in r²SCAN+rVV10 is typically 20 to 30% too narrow, by our tests."], "caution": "The crystal's structure or ground state is in some doubt; see the notes after the results.", "values": {"host_band_gap_eV": 2.5, "stable_charges": [0, -1], "transition_levels": [{"charges": "0/-1", "above_valence_band_eV": 2.33, "below_conduction_band_eV": 0.17}], "formation_energy_with_fermi_level_at_valence_band_top_eV": {"0": 1.65, "-1": 3.98, "-2": 7.05}, "formation_energy_with_fermi_level_in_mid_gap_eV": 1.65, "growth_for_these_energies": {"favours_the_defect": "most", "chemical_potentials_from_elements_at_0_K_eV": {"Se": -0.71}, "in_equilibrium_with": ["elemental Si"]}, "opposite_growth": {"chemical_potentials_from_elements_at_0_K_eV": {"Se": 0.0}, "in_equilibrium_with": ["elemental Se"], "adds_to_formation_energy_eV": 0.71}, "unpaired_electrons": {"0": 0, "-1": 1}, "capture_of_a_carrier": {"charge_before": -1, "captures": "hole", "zero_phonon_line_eV": 2.33, "relaxation_energy_eV": 0.43, "mean_phonon_energy_meV": 26, "huang_rhys_factor": 16.7, "classical_barrier_to_nonradiative_capture_eV": 2.11, "emission_peak_if_radiative_eV": 1.9, "emission_width_at_300_K_eV": 0.37}}, "structure": {"cell": {"a": 7.822, "c": 5.91}, "sites": [["Si", "4b", 0, 0.5, 0.25], ["Se", "8h", 0.1573, 0.6573, 0]], "relaxed_in": "r²SCAN+rVV10", "starting_structure": "a calculated one from the Materials Project"}, "ground_state": {"method": "r²SCAN+rVV10", "program": "our DFT code", "energy_above_hull_meV_per_atom": 30, "magnetic_order": "none"}, "notes_on_the_results": {"notes": ["Aligned by the mean electrostatic potential, HSE06's valence-band top lies 0.35 eV below r²SCAN+rVV10's, and its conduction-band bottom 0.25 eV above r²SCAN+rVV10's, whose gap is 1.90 eV with the supercell's settings. Unless it is said below, a deep level stays put while those edges move, so its depth changes by that edge's shift.", "At a charge of 0, its 2 nearest Si (at first 2.28 Å away) move about 0.05 Å inwards. At a charge of −1, with one unpaired electron and 48% of the atoms' spin on two Si, its 2 nearest Si (at first 2.28 Å away) move about 0.2 Å inwards.", "At a charge of −1 the defect can capture a hole from the valence-band top, which frees 2.33 eV. The atoms then move, by 4.3 amu^½ Å in mass-weighted distance, and give 0.43 eV to phonons, so the emission peaks at 1.90 eV. Of that relaxation, 0.07 eV is the correction for the cell's size, mostly for the ions' polarisation beyond it. The motion and its forces are only those within the cell. By the forces that set off that motion, the phonons' mean energy is 26 meV, and so the Huang–Rhys factor is 17. That makes the band 0.25 eV wide at half its height in the cold, and 0.37 eV at 300 K. The two states' parabolas cross 2.1 eV up, which is the classical barrier to capture without light. Any error in HSE06's gap passes into these energies. Stiff modes rule the phonons' mean energy, so the Huang–Rhys factor is a lower bound. In our tests in GaN, this method's emission peaks were 0.15 to 0.9 eV too low.", "At a charge of −2, where it isn't stable, the last carriers may be the band's own, which only so small a cell holds near the defect. The level (0/−1) lies inside r²SCAN's own conduction band, and would leave the gap if it moved with that edge to HSE06's. HSE06 often makes so wide a gap too narrow, by a few tenths of an eV or, in the widest, by over 2 eV, so levels may lie further from one edge or both than is given, and one just inside the true gap may be missed. The edges' error also passes into the formation energies of charged states, and of those with a shallow or localised carrier.", "The remaining notes are on the crystal's structure and ground state.", "The crystal lies 30 meV per atom above another structure of this formula, one built by analogy with a form of SiS₂, in space group P2_1/c, whose strongest bonds, judged by their lengths, form layers."]}, "run_times": {"this_property": ["Our DFT code, r²SCAN single point, 2 runs (6 atoms): 5 s (45 k-points) and 7 s (256 k-points) on 4 vCPUs (AMD EPYC).", "Our DFT code, r²SCAN single point with band energies, 3 runs (6 atoms, 45 k-points): from 5 s (bands at 25 k-points) to 10 s (bands at 60 k-points) on 4 vCPUs (AMD EPYC), summing to 22 s.", "Our DFT code, HSE06 single point with band energies (6 atoms, 45 k-points, bands at 3 k-points): 19 s on 16 vCPUs (Intel Xeon).", "Our DFT code, r²SCAN single point with band energies (6 atoms, 5×5×5 k-mesh, bands at 4 k-points): 5 s on 4 vCPUs (Intel Xeon).", "Our DFT code, r²SCAN DFPT Γ-point phonons, permittivity and Born charges with their ground state (6 atoms, 96 k-points, further k-points of its own for the field's response): 21 s on 16 vCPUs (Intel Xeon).", "pydefect, finite-size charge corrections, 12 runs: 2 s each on 4 vCPUs (Intel Xeon), summing to 24 s.", "Its runs, timed or not, include those on the perfect crystal, and any on an element, but not those behind its hull of competing phases."]}}